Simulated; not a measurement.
{"formula": "SrCo4In2Ge4", "space_group": "I-42m", "property": "relaxed structure and formation energy", "method": {"name": "r²SCAN", "program": "dft", "known_error": "On alloys and other crystals with few anions or none in our tests, it missed measured formation enthalpies by 0.05 eV per atom and volumes by 1.5% on average. Its competing phases and elements may have used any of our builds. Put on one zero, their energies agreed within 0.13 meV per atom in nine of ten, but about one magnetic run in fifty ended in another state."}, "notes": ["A learned potential took the relaxation's first steps, and DFT finished it. No distortion of lower symmetry was looked for, except any that an order of spins or orbitals brings, so the crystal may be unstable against one.", "The hull is built from a list of measured and predicted phases of these elements, in the same method. Most of those were relaxed by a learned potential and then loosely by DFT, which in a few left the potential's cell as it was.", "In our tests the cohesive energies of 22 transition metals missed by 0.4 eV per atom on average, and a compound carries its elements' errors in proportion.", "Our list of phases has no other structure of this formula, so none was compared.", "r²SCAN puts the magnetic metals Cr, Fe and Co too low in energy beside many of their compounds, so one that has been made can seem unstable, most of all where that element is among its competing phases. In our tests, the formation energies of CoSb, Co₂P, Zr₂Co, HfCo₂, FeGe, FeSi and Cr₃Si lay about 0.1 to 0.2 eV per atom above measured ones, but those of Pt's alloys with Cr or Fe (CrPt₃, FePt, FePt₃ and Fe₃Pt) lay about as far below.", "In an intermetallic compound, boride, carbide or silicide of a transition metal, the gap in r²SCAN can be too wide as well as too narrow."], "caution": "Some of these results are doubtful; see the notes after them.", "values": {"formation_energy_eV_per_atom": -0.218, "energy_above_hull_meV_per_atom": 27, "cohesive_energy_eV_per_atom": 3.95, "band_gap_eV": 0.27, "gap_is_direct": false, "least_direct_gap_eV": 0.44, "density_g_per_cm3": 7.67, "volume_Å3_per_atom": 16.61, "magnetic_order": "none", "dimensions_of_bonding": 3, "is_polar": false, "nearest_neighbours_Å": {"Co–Ge": 2.29, "Co–In": 2.68, "Sr–Ge": 3.09}, "neighbours": {"Sr": "8 Ge (4 at 3.09 and 4 at 3.34 Å), 4 In at 3.33 Å and 4 Co at 3.43 Å", "Co": "4 Ge (1 at 2.29, 2 at 2.38 and 1 at 2.46 Å), 3 Co (2 at 2.57 and 1 at 2.76 Å), 2 In at 2.68 Å and 1 Sr at 3.43 Å", "In": "4 Co at 2.68 Å, 4 Ge at 2.90 Å and 2 Sr at 3.33 Å", "Ge": "4 Co (1 at 2.29, 2 at 2.38 and 1 at 2.46 Å), 2 In at 2.90 Å and 2 Sr at 3.09 and 3.34 Å"}, "shortest_distances_of_other_pairs_Å": {"Ge–Ge": 3.55}, "lowest_mixture_of_other_formulas": [{"formula": "CoGe", "space_group": "Pnma", "share_of_atoms": 0.727, "formation_energy_eV_per_atom": -0.104, "structure_is_by_analogy": true}, {"formula": "SrIn2", "space_group": "P6_3/mmc", "share_of_atoms": 0.273, "formation_energy_eV_per_atom": -0.621, "structure_is_from": "the Materials Project"}], "energy_above_that_mixture_meV_per_atom": 27}, "structure": {"cell": {"a": 6.658, "c": 8.243}, "sites": [["Sr", "2a", 0, 0, 0], ["Co", "8i", 0.1466, 0.1466, 0.399], ["In", "4c", 0, 0.5, 0], ["Ge", "8i", 0.1888, 0.1888, 0.6938]], "relaxed_in": "r²SCAN", "before_relaxation": {"source": "a calculated one, made by putting other elements into a structure from the Materials Project or the Crystallography Open Database and relaxing it with the learned potential PET-OMat", "space_group": "I-42m", "cell": {"a": 6.743, "c": 8.306}, "sites": [["Sr", "2a", 0, 0, 0], ["Co", "8i", 0.1473, 0.1473, 0.3988], ["In", "4c", 0, 0.5, 0], ["Ge", "8i", 0.1884, 0.1884, 0.6937]]}}, "notes_on_the_results": {"notes": ["With a gap as narrow as this crystal's, r²SCAN can put the wrong valley lowest, as it does in Ge.", "The formation energy is relative to fcc Sr (ferromagnetic in r²SCAN, unlike the real metal; the moments lower that metal by about 8 meV per Sr atom), ferromagnetic fcc Co (lower in r²SCAN than its usual form), tetragonal In and diamond Ge.", "No moments survive from a start with parallel spins.", "The band gap is indirect, from the zone-boundary point k = (0.5, 0.5, 0) to the zone-boundary point k = (0.5, 0, 0.5). The least direct gap lies at a point near k = (0.29, 0, 0.42). Here k is in the reciprocal axes of the conventional cell."]}, "run_times": {"relaxation_and_ground_state": ["r²SCAN single point, 5 runs (11 atoms): from 5 s (75 k-points, light settings) to 22 s (6×6×6 k-mesh) on 4 vCPUs (AMD EPYC), summing to 70 s.", "r²SCAN relaxation (11 atoms, 5×5×5 k-mesh, 6 steps): 23 s on 4 vCPUs (AMD EPYC).", "r²SCAN single point with band energies, 4 runs (11 atoms, 5×5×5 k-mesh): from 12 s (bands at 15 k-points) to 28 s (bands at 95 k-points) on 4 vCPUs (AMD EPYC), summing to 76 s.", "Together these used 11 vCPU-minutes."]}}